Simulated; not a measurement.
{"formula": "LiCa2NS", "space_group": "P4/mmm", "property": "effective masses", "method": {"name": "r²SCAN without spin–orbit coupling or phonons, as the bare bands' conductivity masses, averaged over each edge's carriers at 300 K", "program": "The DFT code and BoltzTraP2 26.3.1", "known_error": "In our tests against HSE06 with spin–orbit coupling, r²SCAN's mean masses were 8% off for the electrons of 12 semiconductors and 13% off for the holes of nine, which were mostly too light."}, "notes": ["A carrier's mass is the harmonic mean over directions.", "The distance to the next band is the least at one k-point, among the states within 0.1 eV of the edge.", "Values are capped at 50 mₑ. A heavier mass is only rough, and the interpolation's noise can make it far too light.", "The remaining notes are on the crystal's structure and ground state.", "The gap in r²SCAN is typically 20 to 30% too narrow, by our tests."], "values": {"electron_mass_mₑ": 0.46, "electron_masses_by_direction_mₑ": {"in the ab plane": 0.49, "along c": 0.4}, "electron_density_of_states_mass_mₑ": 0.43, "effective_density_of_conduction_states_at_300_K_per_cm3": 7.1e+18, "conduction_bottom_at": "Γ", "distance_to_the_next_conduction_band_eV": 1.08, "hole_mass_mₑ": 0.93, "hole_masses_by_direction_mₑ": {"in the ab plane": 0.62, "along c": "over 50"}, "hole_density_of_states_mass_mₑ": 4.0, "effective_density_of_valence_states_at_300_K_per_cm3": 2e+20, "valence_top_at": "Γ", "distance_to_the_next_valence_band_eV": 0.0}, "structure": {"cell": {"a": 4.745, "c": 3.895}, "sites": [["Li", "1a", 0, 0, 0], ["Ca", "2e", 0, 0.5, 0.5], ["N", "1b", 0, 0, 0.5], ["S", "1c", 0.5, 0.5, 0]], "relaxed_in": "r²SCAN", "starting_structure": "a calculated one from the Alexandria database"}, "ground_state": {"method": "r²SCAN", "program": "dft", "energy_above_hull_meV_per_atom": 35, "magnetic_order": "none"}, "notes_on_the_results": {"notes": ["Holes, whose edge lies at Γ: 0.62 mₑ in the ab plane and 57 along c, with a harmonic mean of 0.93. Their density-of-states mass, with all bands and valleys, is 4.01 mₑ. Two bands meet at the edge, to within 5 meV."]}, "run_times": {"this_property": ["r²SCAN single point with band energies, 7 runs (5 atoms, 96 k-points): from 4 s (bands at 1 k-point) to 9 s (bands at 246 k-points) on 4 vCPUs, summing to 43 s.", "BoltzTraP2, band interpolation and Boltzmann transport (5 atoms, 3 bands, 719 irreducible k-points): 32 s on 4 vCPUs (AMD EPYC).", "Together these used 5.0 vCPU-minutes."]}}